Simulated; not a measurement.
{"formula": "CaAl2Si2O8", "space_group": "P-1", "property": "point defect", "of": {"defect": "Mg on Al's site", "site": ["Al", "2i", 0.0238, 0.7778, 0.555]}, "method": {"name": "HSE06 supercell at one k-point, with the atoms held where r²SCAN left them after a search in PBEsol, and corrected for its size", "program": "VASP 6.6.1, with our DFT code for the band gap and the permittivities, and pydefect 0.10.1 for the correction", "known_error": "Only two deep acceptors' levels were checked, which were 0.06 and 0.13 eV deeper than measured; it binds localised holes less deeply than our study in r²SCAN, by up to 2 eV in the widest gaps."}, "notes": ["Only the nearest neighbours are listed, so longer bonds may be left out.", "The remaining notes are on the crystal's structure and ground state.", "The gap in r²SCAN is typically 20 to 30% too narrow, by our tests."], "caution": "Some of these results are doubtful; see the notes after them.", "structure": {"cell": {"a": 8.149, "b": 8.765, "c": 9.474, "alpha": 89.68, "beta": 82.3, "gamma": 84.89}, "sites": [["Ca", "2i", 0.1892, 0.0816, 0.0767], ["Ca", "2i", 0.2677, 0.4224, 0.5], ["Al", "2i", 0.0238, 0.7778, 0.555], ["Al", "2i", 0.1114, 0.7278, 0.0475], ["Al", "2i", 0.3802, 0.4324, 0.8101], ["Al", "2i", 0.4997, 0.0598, 0.3112], ["Si", "2i", 0.0016, 0.4458, 0.2061], ["Si", "2i", 0.1064, 0.07, 0.706], ["Si", "2i", 0.4044, 0.7607, 0.4459], ["Si", "2i", 0.4762, 0.7462, 0.9544], ["O", "2i", 0.0066, 0.0651, 0.331], ["O", "2i", 0.0088, 0.7002, 0.8982], ["O", "2i", 0.026, 0.12, 0.8703], ["O", "2i", 0.0664, 0.3778, 0.3531], ["O", "2i", 0.089, 0.2071, 0.5901], ["O", "2i", 0.1337, 0.5592, 0.1377], ["O", "2i", 0.1828, 0.4658, 0.7539], ["O", "2i", 0.2282, 0.6983, 0.5108], ["O", "2i", 0.2924, 0.8255, 0.0217], ["O", "2i", 0.295, 0.0102, 0.7122], ["O", "2i", 0.3725, 0.9148, 0.3596], ["O", "2i", 0.3955, 0.2802, 0.9289], ["O", "2i", 0.4329, 0.1314, 0.1536], ["O", "2i", 0.4455, 0.5958, 0.8723], ["O", "2i", 0.4748, 0.2154, 0.4325], ["O", "2i", 0.4974, 0.3887, 0.6414]], "relaxed_in": "r²SCAN", "starting_structure": "a calculated one from the Materials Project"}, "values": {"host_band_gap_eV": 6.72, "stable_charges": [0, -1], "further_charges_may_be_stable": true, "transition_levels": [{"charges": "0/-1", "above_valence_band_eV": 1.04, "below_conduction_band_eV": 5.69}]}, "ground_state": {"method": "r²SCAN", "program": "our DFT code", "energy_above_hull_meV_per_atom": 4, "magnetic_order": "none"}, "notes_on_the_results": {"notes": ["Charges from +1 to −1 were calculated, in a supercell of 104 atoms whose images lie 11.4 Å apart. There, at one mean-value k-point, away from Γ, VASP relaxed 13 defect structures with PBEsol, and then, with r²SCAN, the best at each charge that the defect held. A relaxation stops, often at its first step in the second functional, once it is predicted to gain under 4 meV more in the first or 8 meV in the second, and that gain is counted. One that runs out of steps may have up to 50 meV left. The size correction (after Kumagai and Oba) uses a static permittivity of 5.5 to 10.2 by axis. Of three sites it is on the one that is lowest at a charge of −1, by 0.04 and 0.25 eV in PBEsol. Its other charges were started only there, and on another site its levels may differ. Of the four sites that Al has, only three were calculated.", "VASP then ran HSE06 on two of the defect's structures and on the perfect cell, with the atoms held. Those are the states that were stable in r²SCAN or might become so, and the hybrid hasn't tested any other charge. The valence-band top is the perfect cell's highest level, moved by r²SCAN's step from its k-point to the true top, and the gap of 6.7 eV is HSE06's by our DFT code.", "As the Fermi level rises through the gap, the defect's charge goes from 0 to −1. (0/−1) lies 1.04 eV above the valence-band top and 5.69 eV below the conduction-band bottom. No positive state was found to be stable in the gap (but no starting structure put a second hole into the first one's distortion).", "Counting from the valence-band top, the study from r²SCAN's energies, in the same gap, has (0/−1) at 2.11 eV. That study's energy at a charge of 0 isn't plain r²SCAN's, whose self-interaction tends to spread a carrier. The trapped hole's energy is taken from its orbital, as calculated in the same structure without that carrier.", "At a charge of −1, it has 4 O at 1.89 to 1.96 Å, where Al had 4 O at 1.73 to 1.78 Å. At a charge of 0, with one unpaired electron and 77% of the atoms' spin on one O, it has 4 O at 1.87 to 1.98 Å, where Al had 4 O at 1.73 to 1.78 Å.", "With self-interaction taken out, the study in r²SCAN traps a hole 2.11 eV from the valence-band top, at a charge of 0. Methods can differ by half an eV or more on such a carrier, even on one structure.", "HSE06 often makes so wide a gap too narrow, by a few tenths of an eV or, in the widest, by over 2 eV, so levels may lie further from one edge or both than is given, and one just inside the true gap may be missed.", "Another form of this crystal is 4 meV per atom lower, so this one may be unstable to a distortion that this supercell can't hold."]}, "run_times": {"this_property": ["Our DFT code, r²SCAN single point (52 atoms, 16 k-points): 9 s on 16 vCPUs (AMD EPYC).", "Our DFT code, HSE06 single point (52 atoms, 12 k-points): 2.5 min on 32 vCPUs (AMD EPYC).", "Our DFT code, r²SCAN single point with band energies (52 atoms, 36 k-points, bands at 4 k-points): 17 s on 16 vCPUs (AMD EPYC).", "Our DFT code, r²SCAN DFPT Γ-point phonons, permittivity and Born charges with their ground state (52 atoms, 16 k-points, further k-points of its own for the field's response): 9 s on one H100 GPU.", "pydefect, finite-size charge corrections, 19 runs: 2 to 4 s each on 4 vCPUs (AMD EPYC), summing to 53 s.", "Its runs, timed or not, include those on the perfect crystal, and the semilocal search for the defect's structures."]}}